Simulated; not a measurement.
{"material": "amorphous Ga₀.₉Al₀.₁O₁.₅ on Si", "family": "amorphous insulators on silicon, germanium and other cubic channels", "design": {"channel": "Si", "host": "Ga", "guest": "Al", "share": 0.1, "nitrogen": 0}, "what": "one cell of amorphous Ga₀.₉Al₀.₁O₁.₅", "formula": "Al5Ga45O75", "method": "Quenched from the melt with the learned potential PET-MAD, which also gave the vibrations, and relaxed with its cell in r²SCAN (our DFT code). The gap with vibrations is from one snapshot, so its difference from the gap at rest is noisy. A gap is at Γ. It passes over one filled level for every 20 anions, and up to as many empty ones that are spread over fewer than ten atoms. The optical permittivity is from r²SCAN in VASP.", "check_against_measurements": {"summary": "This method failed its check, against internal photoemission from one group on 12 channels and photoemission from seven groups on silicon. Between channels, a change in the insulator's conduction edge over the channel's valence edge was 0.68 eV off (root mean square), where 0.5 was allowed and predicting no change gives 0.70. A change of insulator was 0.69 eV off for electrons, against 0.64, and 0.87 for holes, against 0.92. Without silica, both were about twice as far off as predicting no change. Against internal photoemission, the conduction edges of insulators other than silica lay 0.5 eV too low on silicon, on average, and 0.5 eV too high on germanium. Barriers for holes were 0.7 eV too high on average, and Al₂O₃'s and HfO₂'s on silicon 0.9 to 2.3 eV too high. Nine of the alloy channels weren't compared, SiGe among them. The channel's gap, which the barrier for electrons subtracts, is unchecked, as are the density, the permittivity and the bonds.", "properties": {}}, "caveats": ["By our own rule, a cell is partly crystallised if its cations' strongest Bragg peak is over half a perfect crystal's. Glassy ones have 0.15 to 0.4 of it, and some lie between.", "The hybrid's gaps of these glasses can miss those of real films by about 2 eV either way. Silica's is 9.9 eV against a measured 8.9 (Afanas'ev and Stesmans, 2000)."], "quench_ps": 14.7, "partly_crystallised": false, "density_g_cm3": 4.954, "optical_permittivity_zz": 3.378, "gap_ev": {"r2scan": 2.704, "hse06": 3.833, "dielectric_dependent_pbe0": 5.03, "dielectric_dependent_pbe0_with_vibrations": 4.841}, "cations": {"Al": {"anions_around": 4.8, "median_bond_angstrom": 1.828}, "Ga": {"anions_around": 4.644, "median_bond_angstrom": 1.893}}, "largest_force_left_ev_angstrom": 0.044, "structure_from_learned_potential": {"lattice_angstrom": [[11.451, 0.0, 0.0], [0.0, 11.451, 0.0], [0.0, 0.0, 11.451]], "sites_fractional": [["Ga", 0.7038, 0.0744, 0.9106], ["O", 0.5442, 0.2844, 0.708], ["O", 0.9232, 0.408, 0.8805], ["O", 0.9476, 0.8692, 0.9256], ["Ga", 0.1266, 0.0046, 0.1381], ["Al", 0.719, 0.7782, 0.5305], ["O", 0.5256, 0.9049, 0.2185], ["Ga", 0.8836, 0.2652, 0.2198], ["Ga", 0.2051, 0.4688, 0.6438], ["Ga", 0.7892, 0.8325, 0.936], ["Ga", 0.1278, 0.2455, 0.0253], ["O", 0.936, 0.6271, 0.6997], ["O", 0.4364, 0.6131, 0.3328], ["O", 0.4619, 0.4846, 0.6583], ["O", 0.8689, 0.7307, 0.4831], ["Ga", 0.8213, 0.9892, 0.1833], ["Ga", 0.3912, 0.1377, 0.9601], ["O", 0.5165, 0.6832, 0.8141], ["Ga", 0.8853, 0.5917, 0.4176], ["Ga", 0.146, 0.1887, 0.3465], ["O", 0.9714, 0.9571, 0.1611], ["Ga", 0.1958, 0.7651, 0.2097], ["O", 0.1693, 0.3188, 0.4383], ["O", 0.5189, 0.2692, 0.1542], ["O", 0.7802, 0.1418, 0.1931], ["O", 0.5824, 0.7777, 0.9969], ["O", 0.5802, 0.1007, 0.3527], ["Ga", 0.018, 0.3851, 0.4581], ["O", 0.1954, 0.5508, 0.7768], ["O", 0.9768, 0.2608, 0.35], ["Ga", 0.6501, 0.8286, 0.1441], ["O", 0.2671, 0.9234, 0.5787], ["O", 0.6792, 0.4975, 0.7972], ["Ga", 0.5403, 0.3806, 0.5565], ["O", 0.2753, 0.5216, 0.5003], ["O", 0.2415, 0.9435, 0.2494], ["O", 0.6034, 0.6685, 0.1956], ["O", 0.0602, 0.1932, 0.6373], ["O", 0.7373, 0.3375, 0.2625], ["Ga", 0.247, 0.9322, 0.4148], ["Ga", 0.7293, 0.4059, 0.4058], ["O", 0.8245, 0.304, 0.7197], ["O", 0.1577, 0.1709, 0.1869], ["Ga", 0.3401, 0.2088, 0.1853], ["Ga", 0.5477, 0.8424, 0.8503], ["Ga", 0.0146, 0.0144, 0.8914], ["Ga", 0.0451, 0.5741, 0.2234], ["Al", 0.5994, 0.6221, 0.3515], ["Al", 0.3822, 0.9247, 0.1768], ["Ga", 0.4352, 0.9096, 0.5823], ["O", 0.7297, 0.9027, 0.2789], ["O", 0.0262, 0.9183, 0.5794], ["O", 0.1303, 0.0172, 0.7748], ["O", 0.6387, 0.9216, 0.5351], ["O", 0.7649, 0.6859, 0.8727], ["O", 0.7151, 0.2479, 0.94], ["Ga", 0.7682, 0.5934, 0.1459], ["O", 0.9184, 0.5118, 0.1366], ["O", 0.761, 0.575, 0.3108], ["Ga", 0.3353, 0.6679, 0.4495], ["Ga", 0.9994, 0.4884, 0.9945], ["O", 0.3427, 0.1471, 0.8064], ["O", 0.0506, 0.4243, 0.6166], ["O", 0.8596, 0.4455, 0.488], ["O", 0.6613, 0.509, 0.0427], ["Ga", 0.7388, 0.9767, 0.6529], ["Ga", 0.4478, 0.142, 0.4388], ["O", 0.0283, 0.6424, 0.9589], ["Ga", 0.1895, 0.1796, 0.7503], ["Ga", 0.5163, 0.6353, 0.661], ["O", 0.8431, 0.0828, 0.5599], ["O", 0.6211, 0.7578, 0.4117], ["O", 0.433, 0.3087, 0.4628], ["O", 0.0989, 0.7723, 0.7152], ["Ga", 0.9881, 0.3267, 0.7316], ["O", 0.1147, 0.0524, 0.4233], ["Ga", 0.8773, 0.2582, 0.9356], ["O", 0.5039, 0.3751, 0.9046], ["Ga", 0.0717, 0.6436, 0.8038], ["Ga", 0.993, 0.7965, 0.0713], ["O", 0.4487, 0.0846, 0.5861], ["Ga", 0.626, 0.6148, 0.9186], ["Ga", 0.7831, 0.6049, 0.7332], ["O", 0.4272, 0.9329, 0.4186], ["O", 0.5999, 0.4942, 0.4453], ["Ga", 0.4127, 0.3672, 0.7707], ["O", 0.1478, 0.8505, 0.0714], ["Ga", 0.2678, 0.462, 0.1211], ["Al", 0.5886, 0.9223, 0.3671], ["O", 0.4162, 0.5192, 0.0838], ["Ga", 0.4425, 0.6531, 0.1735], ["O", 0.5377, 0.0958, 0.9027], ["Ga", 0.638, 0.2024, 0.2436], ["O", 0.0252, 0.7313, 0.2202], ["O", 0.309, 0.3672, 0.2445], ["O", 0.6738, 0.1089, 0.7156], ["O", 0.2024, 0.5914, 0.192], ["Ga", 0.3081, 0.3918, 0.404], ["O", 0.306, 0.2625, 0.0288], ["O", 0.1338, 0.4122, 0.0489], ["Ga", 0.0043, 0.0725, 0.5442], ["O", 0.3737, 0.0569, 0.0979], ["O", 0.8089, 0.8365, 0.6569], ["O", 0.3235, 0.149, 0.337], ["O", 0.4225, 0.7321, 0.5726], ["Ga", 0.7586, 0.2091, 0.6127], ["O", 0.8083, 0.7467, 0.093], ["O", 0.2754, 0.3309, 0.699], ["O", 0.9563, 0.2657, 0.0764], ["Al", 0.1501, 0.9069, 0.6719], ["O", 0.6944, 0.9211, 0.8302], ["O", 0.1161, 0.0821, 0.9954], ["Ga", 0.5321, 0.4028, 0.0614], ["O", 0.2287, 0.7666, 0.3814], ["O", 0.6709, 0.2889, 0.5076], ["O", 0.674, 0.6558, 0.6207], ["O", 0.8769, 0.1025, 0.8822], ["Ga", 0.9542, 0.7772, 0.6212], ["O", 0.735, 0.9615, 0.0419], ["Ga", 0.4985, 0.1044, 0.7372], ["Ga", 0.6573, 0.342, 0.821], ["O", 0.4681, 0.928, 0.7436], ["O", 0.0883, 0.2586, 0.853], ["O", 0.351, 0.7757, 0.1416], ["O", 0.0293, 0.5305, 0.3751]]}, "structure_after_r2scan": {"lattice_angstrom": [[11.258, -0.01, 0.009], [-0.01, 11.569, 0.227], [0.009, 0.227, 11.514]], "sites_fractional": [["Ga", 0.7029, 0.0694, 0.9113], ["O", 0.5432, 0.2838, 0.7099], ["O", 0.9195, 0.4019, 0.8765], ["O", 0.9489, 0.8718, 0.9375], ["Ga", 0.1288, 0.0108, 0.144], ["Al", 0.7194, 0.7761, 0.5318], ["O", 0.5269, 0.905, 0.2186], ["Ga", 0.8846, 0.2728, 0.218], ["Ga", 0.2096, 0.4646, 0.6359], ["Ga", 0.7916, 0.8257, 0.9356], ["Ga", 0.1313, 0.2462, 0.0212], ["O", 0.9417, 0.6226, 0.6968], ["O", 0.4367, 0.6149, 0.3304], ["O", 0.4618, 0.4841, 0.6585], ["O", 0.8716, 0.7292, 0.4854], ["Ga", 0.815, 0.0004, 0.1857], ["Ga", 0.3894, 0.1327, 0.9584], ["O", 0.5171, 0.6819, 0.8154], ["Ga", 0.8897, 0.5932, 0.4211], ["Ga", 0.1497, 0.1921, 0.3456], ["O", 0.9687, 0.9657, 0.1715], ["Ga", 0.1929, 0.7637, 0.216], ["O", 0.1718, 0.3186, 0.4364], ["O", 0.5162, 0.2727, 0.1551], ["O", 0.779, 0.1512, 0.1905], ["O", 0.5829, 0.7775, 0.9977], ["O", 0.5807, 0.1014, 0.3526], ["Ga", 0.0189, 0.3835, 0.4567], ["O", 0.2117, 0.5518, 0.7606], ["O", 0.977, 0.2644, 0.3481], ["Ga", 0.6515, 0.8334, 0.1428], ["O", 0.2676, 0.9204, 0.5798], ["O", 0.6823, 0.4955, 0.8021], ["Ga", 0.5389, 0.3817, 0.5575], ["O", 0.2771, 0.5202, 0.4925], ["O", 0.2416, 0.9472, 0.2543], ["O", 0.607, 0.6708, 0.196], ["O", 0.0566, 0.1923, 0.6359], ["O", 0.7363, 0.3423, 0.2636], ["Ga", 0.2468, 0.9316, 0.4175], ["Ga", 0.73, 0.408, 0.4053], ["O", 0.8181, 0.3014, 0.7174], ["O", 0.1579, 0.174, 0.1862], ["Ga", 0.3427, 0.2116, 0.1817], ["Ga", 0.5472, 0.8392, 0.851], ["Ga", 0.017, 0.0144, 0.8951], ["Ga", 0.0377, 0.5742, 0.2179], ["Al", 0.6013, 0.6248, 0.3526], ["Al", 0.381, 0.9255, 0.1803], ["Ga", 0.4389, 0.9081, 0.5808], ["O", 0.7315, 0.9052, 0.2821], ["O", 0.0261, 0.9199, 0.5822], ["O", 0.1298, 0.016, 0.7761], ["O", 0.6339, 0.9165, 0.5369], ["O", 0.7686, 0.6824, 0.8733], ["O", 0.7112, 0.2417, 0.9384], ["Ga", 0.7653, 0.5946, 0.1475], ["O", 0.9144, 0.5093, 0.1327], ["O", 0.7649, 0.5768, 0.3126], ["Ga", 0.3383, 0.6682, 0.4489], ["Ga", 0.9953, 0.4815, 0.9897], ["O", 0.3403, 0.1402, 0.8054], ["O", 0.0522, 0.4216, 0.6141], ["O", 0.8605, 0.4441, 0.4895], ["O", 0.6596, 0.5097, 0.0466], ["Ga", 0.7365, 0.9731, 0.6518], ["Ga", 0.4503, 0.1495, 0.439], ["O", 0.0359, 0.6277, 0.9482], ["Ga", 0.1877, 0.1793, 0.7466], ["Ga", 0.5149, 0.6335, 0.6644], ["O", 0.8404, 0.0826, 0.559], ["O", 0.6227, 0.7574, 0.4121], ["O", 0.4334, 0.3124, 0.4611], ["O", 0.0995, 0.7736, 0.7225], ["Ga", 0.9845, 0.3264, 0.7306], ["O", 0.1161, 0.0558, 0.4245], ["Ga", 0.8756, 0.2529, 0.9373], ["O", 0.5032, 0.3777, 0.9042], ["Ga", 0.083, 0.6343, 0.7988], ["Ga", 0.981, 0.8173, 0.0946], ["O", 0.4479, 0.0833, 0.5833], ["Ga", 0.6272, 0.609, 0.9167], ["Ga", 0.7876, 0.6029, 0.736], ["O", 0.4268, 0.929, 0.4175], ["O", 0.601, 0.4966, 0.4472], ["Ga", 0.4116, 0.3678, 0.7724], ["O", 0.1426, 0.8558, 0.0838], ["Ga", 0.2631, 0.4701, 0.1183], ["Al", 0.5877, 0.9205, 0.3662], ["O", 0.4152, 0.5256, 0.0809], ["Ga", 0.4442, 0.6553, 0.1695], ["O", 0.5354, 0.0864, 0.9009], ["Ga", 0.6374, 0.2085, 0.2462], ["O", 0.0173, 0.729, 0.2296], ["O", 0.3073, 0.3701, 0.2384], ["O", 0.67, 0.1031, 0.7118], ["O", 0.1971, 0.5945, 0.1883], ["Ga", 0.3096, 0.3962, 0.3961], ["O", 0.3087, 0.2589, 0.0221], ["O", 0.1362, 0.4104, 0.0432], ["Ga", 0.0044, 0.0733, 0.5442], ["O", 0.3734, 0.0576, 0.1004], ["O", 0.8085, 0.8338, 0.6556], ["O", 0.3264, 0.154, 0.3352], ["O", 0.4219, 0.7299, 0.5724], ["Ga", 0.7558, 0.2065, 0.6119], ["O", 0.8096, 0.7494, 0.0944], ["O", 0.2767, 0.3271, 0.6971], ["O", 0.9569, 0.2687, 0.0746], ["Al", 0.1506, 0.9076, 0.6765], ["O", 0.6984, 0.9186, 0.8323], ["O", 0.1174, 0.0835, 0.9976], ["Ga", 0.5271, 0.4053, 0.0588], ["O", 0.2265, 0.7662, 0.3838], ["O", 0.6682, 0.2881, 0.5055], ["O", 0.6749, 0.6534, 0.6236], ["O", 0.877, 0.1015, 0.8847], ["Ga", 0.9573, 0.7759, 0.6224], ["O", 0.733, 0.9631, 0.0462], ["Ga", 0.4946, 0.1, 0.7354], ["Ga", 0.6604, 0.3394, 0.8173], ["O", 0.4685, 0.9245, 0.7417], ["O", 0.0879, 0.2565, 0.8497], ["O", 0.3498, 0.7788, 0.1465], ["O", 0.0305, 0.5284, 0.3711]]}, "run_times": ["r²SCAN and HSE06 on the channel's crystal in our DFT code (8 atoms): 26 s on 16 vCPUs (Intel Xeon).", "melt, quench and vibrations of the glass with PET-MAD, 6 runs (125 atoms): 2,692 to 2,818 s each on 4 vCPUs (AMD EPYC).", "r²SCAN relaxation of the glass in our DFT code, 6 runs (125 atoms): 127 to 565 s each on 16 vCPUs (AMD EPYC, Intel Xeon).", "levels of the glass in our DFT code, once with HSE06 and twice with dielectric-dependent PBE0, 6 runs (125 atoms): 370 to 1,237 s each on 16 vCPUs (AMD EPYC, Intel Xeon).", "melt and quench of the insulator on the channel with PET-MAD, 10 runs (239 atoms): 941 to 1,585 s each on 16 vCPUs (AMD EPYC).", "r²SCAN relaxation of the stack in our DFT code, 10 runs (239 atoms): 124 to 286 s each on 16 vCPUs (AMD EPYC, Intel Xeon)."]}